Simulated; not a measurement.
{"formula": "CaIn2P2", "space_group": "P6_3/mmc", "property": "Seebeck coefficient against doping and temperature", "of": {"carriers": "electrons"}, "method": {"name": "Boltzmann equation at a constant relaxation time, on HSE06's bands with spin–orbit coupling", "program": "The DFT code and BoltzTraP2 26.3.1", "known_error": "In our tests on 16 doped crystals with gaps under 1 eV in r²SCAN, it missed 66 measured coefficients by 20 μV/K in the median, and nine in ten by under 70. Our tests had bands that were fitted to HSE06's levels at fewer k-points. Our checks add no k-points between the lines that a note describes, so a value can occasionally be off by several times what they show, above all where many bands cross near an edge, as in a supercell."}, "notes": ["Each mass is that of one parabolic band with as many electrons and the same conductivity or Seebeck coefficient.", "The values without an axis are for grains of all orientations side by side.", "While one sign of carrier conducts, the coefficient depends on how the relaxation time changes with energy, and not on its length. The second set of values has scattering in proportion to the density of states, which in doped crystals missed measurements by more, nearly always falling short, and sometimes had the wrong sign.", "Doping only moves the Fermi level in the static crystal's bands, which is crude at 10²¹ per cm³. Phonon drag and polarons are left out, and whether the crystal can be so doped or so heated isn't calculated."], "structure": {"cell": {"a": 4.048, "c": 17.479}, "sites": [["Ca", "2a", 0, 0, 0], ["In", "4f", "1/3", "2/3", 0.1701], ["P", "4f", "1/3", "2/3", 0.6027]], "relaxed_in": "r²SCAN", "starting_structure": "a measured one from the Crystallography Open Database"}, "values": {"net_doping_per_cm3": [1e+18, 1e+19, 1e+20, 1e+21], "seebeck_coefficient_microvolt_per_K": {"300 K": [-420, -229, -91, -53], "600 K": [-547, -353, -191, -95], "900 K": [-639, -447, -266, -128]}, "seebeck_coefficient_with_scattering_by_density_of_states_microvolt_per_K": {"300 K": [-367, -176, -28, -24], "600 K": [-455, -259, -84, -36], "900 K": [-512, -325, -142, -48]}, "seebeck_coefficient_by_axis_microvolt_per_K": {"a": {"300 K": [-421, -230, -95, -60], "600 K": [-558, -364, -205, -103], "900 K": [-658, -463, -282, -136]}, "c": {"300 K": [-419, -227, -84, -31], "600 K": [-530, -335, -167, -69], "900 K": [-602, -414, -232, null]}}, "conductivity_over_relaxation_time_1e18_per_ohm_m_s": {"300 K": [0.1, 0.99, 8.5, 64], "600 K": [0.086, 0.85, 7.8, 61], "900 K": [0.074, 0.74, 7.0, 58]}, "conductivity_over_relaxation_time_by_axis_1e18_per_ohm_m_s": {"a": {"300 K": [0.09, 0.89, 7.8, 71], "600 K": [0.08, 0.79, 7.5, 69], "900 K": [0.074, 0.73, 7.1, 66]}, "c": {"300 K": [0.12, 1.2, 10, 50], "600 K": [0.099, 0.97, 8.4, 46], "900 K": [0.076, 0.74, 6.8, 43]}}, "undoped_seebeck_coefficient_microvolt_per_K": {"600 K": 111, "900 K": 70}, "undoped_seebeck_coefficient_with_scattering_by_density_of_states_microvolt_per_K": {"600 K": 518, "900 K": 431}, "undoped_seebeck_coefficient_by_axis_microvolt_per_K": {"a": {"600 K": -479, "900 K": -358}, "c": {"600 K": 485, "900 K": 371}}, "undoped_conductivity_over_relaxation_time_1e18_per_ohm_m_s": {"600 K": 0.0001, "900 K": 0.0073}, "undoped_conductivity_over_relaxation_time_by_axis_1e18_per_ohm_m_s": {"a": {"600 K": 6e-05, "900 K": 0.0045}, "c": {"600 K": 0.00019, "900 K": 0.013}}, "undoped_carriers_of_each_sign_per_cm3": {"600 K": 510000000000000.0, "900 K": 4.1e+16}, "fermi_level_above_the_conduction_band_bottom_eV": {"300 K": [-0.06, 0.01, 0.12, 0.32], "600 K": [-0.19, -0.06, 0.08, 0.31], "900 K": [-0.35, -0.17, 0.02, 0.28]}, "conductivity_mass_in_electron_masses": {"300 K": [0.28, 0.28, 0.33, 0.44], "600 K": [0.33, 0.33, 0.36, 0.46], "900 K": [0.38, 0.38, 0.4, 0.48]}, "seebeck_mass_in_electron_masses": {"300 K": [0.57, 0.57, 0.69, 1.8], "600 K": [0.76, 0.78, 0.96, 1.7], "900 K": [1.1, 1.1, 1.2, 1.6]}, "highest_power_factor_over_relaxation_time_1e10_W_per_m_K2_s": {"300 K": 19, "600 K": 56, "900 K": 95}, "doping_at_that_power_factor_per_cm3": {"300 K": 7e+20, "600 K": 8e+20, "900 K": 1e+21}, "seebeck_coefficient_at_that_power_factor_microvolt_per_K": {"300 K": -64, "600 K": -104, "900 K": -130}, "with_a_coefficient_of_at_least_100_microvolt_per_K": {"highest_power_factor_over_relaxation_time_1e10_W_per_m_K2_s": {"300 K": 6.7}, "doping_at_that_power_factor_per_cm3": {"300 K": 7e+19}, "seebeck_coefficient_at_that_power_factor_microvolt_per_K": {"300 K": -102}}, "gap_of_these_bands_eV": 1.12}, "ground_state": {"method": "r²SCAN", "program": "dft", "energy_above_hull_meV_per_atom": 0, "magnetic_order": "none"}, "notes_on_the_results": {"notes": ["HSE06's levels were calculated at every k-point. A rough fit to them, from r²SCAN's bands, served only to choose the first of those k-points.", "The bands have a gap of 1.12 eV, against a gap of 0.84 eV in r²SCAN with spin–orbit coupling.", "The sums count the calculated bands' states within 1.2 eV of the band edges, with BoltzTraP2's limit on the Fermi function's argument (fd._FD_XMAX) set to 60. For the second set, our script finds the mean squared velocity at each energy in bins of 0.005 meV, on up to eight randomly shifted k-meshes.", "BoltzTraP2 interpolated the bands from 216 k-points that symmetry leaves distinct, and misses further points near the edges by about 2 meV. The crystal's lattice planes lie up to 17.5 Å apart, so each k-point near a band edge was put on a line of 12 across the zone, at right angles to those planes. As a check, the sums were repeated with lines of half as many, and with a Fourier series that is smoother from one line to the next, each time with other random shifts. That changes the given tables of Seebeck coefficients and conductivities by 5% or less, with a coefficient's size taken as at least 86 μV/K and at most 500. Any that it changes by over 5%, or doesn't give, is null, as is an axis's coefficient wherever its conductivity is. So is any mass or power factor that rests on one, or itself changes by over 10%, or whose best doping isn't settled.", "At 900 K and light doping, the undoped crystal's own electrons and holes shrink the second set's values. Those values then hang on the gap.", "The undoped values hang on the gap, and the coefficient above all on the assumption that electrons and holes have the same relaxation time. At 600 and 900 K they hold only for a perfect crystal, since a real one's defects can outnumber so few carriers. At 300 K so few carriers cross the gap that they aren't given.", "The highest power factor is sought among the dopings of 10¹⁷ to 10²¹ per cm³ that give the coefficient the carriers' own sign, and leave the Fermi level within 0.5 eV of the gap. At 300 K its coefficient is under 100 μV/K in size, so the carriers' own conduction of heat would leave a poor thermoelectric.", "The remaining notes are on the crystal's structure and ground state.", "At its size, the gap in r²SCAN is typically 20 to 40% too narrow, by our tests, and can be under half the real one."]}, "run_times": {"this_property": ["r²SCAN+SOC single point with band energies, 6 runs (10 atoms, 98 k-points): from 9 s (bands at 4 k-points) to 28 s (bands at 76 k-points) on 16 vCPUs (AMD EPYC), summing to 85 s.", "Gaussian-process model of a hybrid's correction to the bands, 4 runs: 1 to 2 s each on 4 vCPUs (AMD EPYC), summing to 5 s.", "HSE06+SOC single point with band energies, 5 runs (10 atoms, 16 k-points, light settings): from 2.4 min (bands at 23 k-points) to 15 min (bands at 130 k-points) on 16 vCPUs, summing to 37 min.", "BoltzTraP2, band interpolation and Boltzmann transport, 3 runs (10 atoms, 12 bands): from 20 s (162 irreducible k-points) to 26 s (216 irreducible k-points) on 4 vCPUs (AMD EPYC), summing to 66 s.", "Together these used 10 vCPU-hours."]}}